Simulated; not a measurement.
{"formula": "K2Ag4S3", "space_group": "C2/m", "property": "point defect", "of": {"defect": "S vacancy", "site": ["S", "4i", 0.0332, 0, 0.7753]}, "method": {"name": "DD-RSH-CAM supercell at one k-point, with the atoms held where r²SCAN left them after a search in PBEsol, and corrected for its size", "program": "VASP 6.6.1, with our DFT code for the band gap and the permittivities, our DFT code for the step to the valence-band top, and pydefect 0.10.1 for the correction", "known_error": "Seven anion vacancies' levels were 0.2 eV from measured ones on average. Any check of this hybrid's levels against measurement, here or in the notes, used r²SCAN's step from the supercell's highest filled level to the valence-band top. None was repeated with the hybrid's own step, which is used here. That step is calculated in our DFT code, and is taken to be the same in VASP."}, "notes": ["The remaining notes are on the crystal's structure and ground state.", "r²SCAN puts Cu's and Ag's filled d levels too high, so such a compound's gap is typically 0.6 to 1.1 eV too narrow, and can close."], "caution": "Some of these results are doubtful; see the notes after them.", "values": {"host_band_gap_eV": 1.28, "stable_charges": [2, 0], "further_charges_may_be_stable": true, "transition_levels": [{"charges": "+2/0", "above_valence_band_eV": 0.61, "below_conduction_band_eV": 0.67}]}, "structure": {"cell": {"a": 17.573, "b": 4.265, "c": 11.586, "beta": 108.25}, "sites": [["K", "4i", 0.1679, 0, 0.3404], ["K", "4i", 0.3134, 0, 0.1587], ["Ag", "4i", 0.092, 0, 0.0111], ["Ag", "4i", 0.0888, 0, 0.5848], ["Ag", "4i", 0.4777, 0, 0.8677], ["Ag", "4i", 0.4868, 0, 0.6223], ["S", "4i", 0.0332, 0, 0.7753], ["S", "4i", 0.3378, 0, 0.886], ["S", "4i", 0.354, 0, 0.4595]], "relaxed_in": "r²SCAN", "starting_structure": "a measured one from the Crystallography Open Database"}, "ground_state": {"method": "r²SCAN", "program": "our DFT code", "energy_above_hull_meV_per_atom": 0, "magnetic_order": "none"}, "notes_on_the_results": {"notes": ["Those differ slightly, which adds to the error of any difference between the runs, and can by itself fail a check.", "Charges from +2 to 0 were calculated, in a supercell of 54 atoms whose images lie 10.9 Å apart. There, at one mean-value k-point, away from Γ, VASP relaxed eight defect structures with PBEsol, and then, with r²SCAN, the best at each charge that the defect held. A relaxation stops, often at its first step in the second functional, once it is predicted to gain under 4 meV more in the first or 8 meV in the second, and that gain is counted. One that runs out of steps may have up to 50 meV left. The size correction (after Kumagai and Oba) uses a static permittivity of 8 to 22 by axis, from our DFT code's perturbation theory with r²SCAN. That functional gives this crystal a direct gap of only 0.38 eV, so the permittivity is a rough one, from a coarse k-mesh that avoids the points of high symmetry. Of three sites it is on the one that is lowest at a charge of +2, by 0.03 and 0.21 eV in PBEsol. Its other charges were started only there, and on another site its levels may differ.", "VASP then ran DD-RSH-CAM on three of the defect's structures and on the perfect cell, with the atoms held. Those are the states that were stable in r²SCAN or might become so, and the hybrid hasn't tested any other charge. The valence-band top is the perfect cell's highest level, moved by DD-RSH-CAM's own step from its k-point to the true top, and the gap of 1.3 eV is DD-RSH-CAM's by our DFT code. The step from the perfect cell's highest filled level to the valence-band top is 0.17 eV, by two DD-RSH-CAM runs in our DFT code on r²SCAN's structures: the perfect supercell at its one k-point, and the crystal's own cell on a k-mesh. Having only one k-point shifts that level, usually downwards through the exact exchange, and counting the step from it cancels that error. DD-RSH-CAM's share of exact exchange falls from 100% at short range to 15% at long range, which is the inverse of the crystal's electronic permittivity, and is half way between at 0.4 Å.", "As the Fermi level rises through the gap, the defect's charge goes from +2 to 0. (+2/0) lies 0.61 eV above the valence-band top and 0.67 eV below the conduction-band bottom. It takes more than one electron at once, but there the charge +1 lies 0.02 eV higher, so near that a negative U isn't shown. No negative state was found to be stable in the gap.", "Counting from the valence-band top, the study from r²SCAN's energies, in HSE06's gap of 0.9 eV, has (+2/0) at 0.31 eV. That puts (+2/0) 0.57 eV below HSE06's conduction-band bottom.", "At a charge of +2, its 6 nearest Ag (at first 2.60 to 2.73 Å away) move by up to 0.5 Å outwards. At a charge of 0, its 6 nearest Ag (at first 2.60 to 2.73 Å away) move by up to 0.2 Å inwards.", "No run was made at a negative charge, since the search stops where PBEsol shows no level of the defect's own for more electrons, so such a state isn't ruled out. Not every starting structure settled in the search for a distortion that traps an electron at a charge of +2, so a lower state at a charge of +1 may have been missed."]}, "run_times": {"this_property": ["Our DFT code, r²SCAN DFPT permittivity and Born charges with their ground state (18 atoms, 120 k-points, further k-points of its own for the field's response): 4.6 min on 16 vCPUs (Intel Xeon).", "Our DFT code, RPA@r²SCAN dielectric matrix at one q-point with its ground state (18 atoms, 3 k-points, 1,720 empty bands, 150 eV screening cutoff): 27 s on 16 vCPUs (AMD EPYC).", "Our DFT code, DD-RSH-CAM single point (18 atoms, 60 k-points): 2.8 min on 32 vCPUs (Intel Xeon).", "Our DFT code, r²SCAN single point (18 atoms, 36 k-points): 22 s on 4 vCPUs (Intel Xeon).", "Our DFT code, HSE06 single point, 2 runs (18 atoms, 60 k-points): 3.1 to 3.4 min each on 32 vCPUs (Intel Xeon).", "Our DFT code, r²SCAN single point with band energies (18 atoms, 60 k-points, bands at 4 k-points): 51 s on 4 vCPUs (Intel Xeon).", "Our DFT code, r²SCAN DFPT permittivity and Born charges with their ground state (18 atoms, 25 k-points): 9.2 min on 16 vCPUs (Intel Xeon).", "Our DFT code, r²SCAN DFPT Γ-point phonons with their ground state (18 atoms, 25 k-points): 14 min on 16 vCPUs (AMD EPYC).", "pydefect, finite-size charge corrections, 10 runs: 2 to 3 s each on 4 vCPUs, summing to 21 s.", "Our DFT code, DD-RSH-CAM single point of the perfect supercell for the step to the valence-band top (54 atoms, 1 k-point): 18 s on 16 vCPUs (Intel Xeon).", "Our DFT code, DD-RSH-CAM single point with band edges for the step to the valence-band top (18 atoms, 54 k-points): 36 s on 16 vCPUs (Intel Xeon).", "Its runs, timed or not, include those on the perfect crystal, and the semilocal search for the defect's structures."]}}